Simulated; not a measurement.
{"formula": "Zr2FeCoIr2Al2", "space_group": "P-4m2", "property": "orbital make-up of the electronic states", "method": {"name": "r²SCAN, with Löwdin's projections of the states", "program": "our DFT code", "known_error": "In our tests on 61 crystals, our DFT code and VASP agreed within 0.05 eV on a centre and 1 point on a share nine times in ten, but another choice of orbitals often changes a share by 10 to 60% of itself, and typically moves a centre by 0.1 eV, or by 0.3 for an early metal's d and 0.7 for a metal's p."}, "notes": ["Our DFT code projects the states on free atoms' orbitals, made orthogonal by Löwdin's method, and our own script averages over energy, so counts and shares are approximate.", "A shell's centre is the mean energy of the middle 80% of its filled states, over all its element's atoms, and its marks are the means around their 10% and 90% points. Its count includes its share of the bonds, so a formally empty shell has one too.", "Energies are from the Fermi level, and states are counted down to −12 eV, or −17 for Zr 4d and Al 3p. A shell may have gaps between its marks, so its centre is a mean and needn't be a level. Weight in a distant band can pull a mark far out, and the centre too.", "Densities of states are of both spins, and are converged to about 5%, except beside narrow peaks and in dips. Those at the Fermi level are averaged over about 0.1 eV, so beside a steep edge they take in its tail.", "The rest of the states lies in shells that aren't named, such as most elements' outer s, or in no orbital, as between the atoms. Most metals' empty p shells aren't projected on, so their neighbours' counts and shares take in part of that weight.", "These states are calculated without spin–orbit coupling, which would split Ir 5d.", "The remaining notes are on the crystal's structure and ground state.", "r²SCAN puts the magnetic metals Cr, Fe and Co too low in energy beside many of their compounds, so one that has been made can seem unstable, most of all where that element is among its competing phases.", "r²SCAN can give a metal moments that are too large, or that the real one lacks, and can choose the wrong order."], "values": {"filled_shells": {"Zr 4d": {"electrons_per_atom": 3.1, "centre_eV": -3.22, "lower_mark_eV": -5.9, "upper_mark_eV": -1.1}, "Fe 3d": {"electrons_per_atom": 7.0, "centre_eV": -1.57, "lower_mark_eV": -3.3, "upper_mark_eV": -0.9}, "Co 3d": {"electrons_per_atom": 7.8, "centre_eV": -2.17, "lower_mark_eV": -3.9, "upper_mark_eV": -1.1}, "Ir 5d": {"electrons_per_atom": 8.0, "centre_eV": -3.52, "lower_mark_eV": -5.1, "upper_mark_eV": -1.7}, "Al 3p": {"electrons_per_atom": 2.4, "centre_eV": -3.67, "lower_mark_eV": -6.0, "upper_mark_eV": -1.0}}, "states_at_the_fermi_level_per_eV_per_atom": 0.14, "mean_states_per_eV_per_atom_in_ranges_from_the_fermi_level": {"−1.5 to 0 eV": 0.81, "−0.3 to 0 eV": 0.13, "0 to 0.3 eV": 0.15, "0 to 1.5 eV": 0.54}, "shares_at_the_fermi_level_percent": {"Zr 4d": 24, "Al 3p": 19, "Ir 5d": 19, "Co 3d": 16, "Fe 3d": 10, "the rest": 13}, "states_at_the_fermi_level_per_eV_per_atom_of_its_element": {"Zr 4d": 0.14, "Fe 3d": 0.12, "Co 3d": 0.18, "Ir 5d": 0.11, "Al 3p": 0.11}}, "structure": {"cell": {"a": 4.387, "c": 6.213}, "sites": [["Zr", "2g", 0, 0.5, 0.2497], ["Fe", "1a", 0, 0, 0], ["Co", "1c", 0.5, 0.5, 0.5], ["Ir", "1b", 0.5, 0.5, 0], ["Ir", "1d", 0, 0, 0.5], ["Al", "2g", 0, 0.5, 0.7501]], "relaxed_in": "r²SCAN", "starting_structure": "a calculated one from the Open Quantum Materials Database"}, "ground_state": {"method": "r²SCAN", "program": "our DFT code", "energy_above_hull_meV_per_atom": 93, "magnetic_order": "antiferromagnetic"}, "notes_on_the_results": {"notes": ["Within 1.5 eV of the Fermi level the density of states, per eV and atom and averaged over about 0.1 eV, is highest (1.82) at −1.25 eV. It stays above half of that from −2.48 to −0.83 eV, which reaches beyond those 1.5 eV. Within 1.5 eV of the Fermi level it is lowest (0.12) at −0.25 eV."]}, "run_times": {"this_property": ["Our DFT code, r²SCAN single point with density of states (16 atoms, 6×6×6 k-mesh, 11×11×11 k-mesh for the density of states, spin-polarised): 64 s on 16 vCPUs (AMD EPYC)."]}}